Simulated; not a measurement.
{"formula": "LaGa2Al", "space_group": "Ama2", "property": "plasma frequency and Fermi velocity", "method": {"name": "r²SCAN", "program": "The DFT code and BoltzTraP2 26.3.1", "known_error": "In our tests on 28 metals, its plasma frequencies missed the measured ones by 13% in the median and were mostly too high, most of all in the magnets Fe and FeSn, at 1.7 and 2.6 times the measured."}, "notes": ["BoltzTraP2 interpolated the bands from 3712 irreducible k-points. The sums over the Fermi surface are at 300 K, without spin–orbit coupling. The plasma frequency is Drude's, unscreened. All electrons are taken to have one mean free path λ, which isn't calculated. Correlations that make electrons heavier are left out."], "values": {"plasma_frequency_eV": 3.55, "rms_fermi_velocity_1e5_m_per_s": 5.81, "resistivity_times_mean_free_path_1e-16_ohm_m2": 24.3, "lowest_plasma_frequency_eV": 2.74, "highest_plasma_frequency_eV": 4.76, "resistivity_times_mean_free_path_along_best_axis_1e-16_ohm_m2": 14.1, "resistivity_times_mean_free_path_along_worst_axis_1e-16_ohm_m2": 38.5}, "structure": {"cell": {"a": 4.523, "b": 11.584, "c": 6.679}, "sites": [["La", "4b", 0.25, 0.1668, 0], ["Ga", "4b", 0.25, 0.1395, 0.4995], ["Ga", "4b", 0.25, 0.4327, 0.208], ["Al", "4b", 0.25, 0.4336, 0.8019]], "relaxed_in": "r²SCAN", "starting_structure": "a calculated one from the Open Quantum Materials Database"}, "ground_state": {"method": "r²SCAN", "program": "dft", "energy_above_hull_meV_per_atom": 68, "magnetic_order": "none"}, "notes_on_the_results": {"notes": ["The plasma frequency is 4.76 eV along a, 2.78 along c and 2.74 along b, with a root mean square of 3.55. On their own k-mesh, these sums have 0.31 states per eV and atom at the Fermi level.", "The resistivity times λ is 14.1 × 10⁻¹⁶ Ω m² along a, 38.2 along c and 38.5 along b, with a harmonic mean of 24.3.", "The remaining notes are on the crystal's structure and ground state.", "The crystal lies 68 meV per atom above another structure of this formula, one built by analogy with a form of LaZn₂Al, in space group C2/m."]}, "run_times": {"this_property": ["r²SCAN single point with band energies (8 atoms, 240 k-points, bands at 80 k-points): 35 s on 4 vCPUs (Intel Xeon).", "r²SCAN single point with band energies, 9 runs (8 atoms, 240 k-points): from 11 s (bands at 207 k-points) to 1.8 min (bands at 1,856 k-points) on 16 vCPUs, summing to 5.7 min.", "BoltzTraP2, band interpolation and Boltzmann transport, 4 runs (8 atoms): from 4 s (4 bands, 80 irreducible k-points) to 11 s (4 bands, 1,370 irreducible k-points) on 4 vCPUs (AMD EPYC), summing to 23 s.", "BoltzTraP2, band interpolation and Boltzmann transport (8 atoms, 4 bands, 3,712 irreducible k-points): 89 s on 32 vCPUs (AMD EPYC).", "Together these used 2.4 vCPU-hours."]}}